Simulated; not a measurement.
{"formula": "KNaUBr6", "space_group": "P-31c", "property": "refractive index and optical absorption", "method": {"name": "r²SCAN+U by independent particles, moved to HSE06's gap, without excitons, local fields, phonons or spin–orbit coupling", "program": "dft", "known_error": "We have no test on magnets, and in our tests on 54 other crystals with direct gaps over 1.2 eV, it missed the refractive index measured below the gap by 3% on average."}, "notes": ["In a magnet one shift for all transitions is crude, and those within an ion's own shell, which colour many such crystals, are missing. With uranium, spin–orbit coupling could lower the edge by anything from almost nothing to about 1.2 eV, and no value from this spectrum is corrected for that. If p, d or f levels of uranium form a band edge, spin–orbit coupling mixes them, which can brighten a weak or forbidden transition, though not one that parity forbids. r²SCAN+U misplaces the f levels of uranium, so the transitions from or to them are unreliable.", "Spin–orbit coupling, which is left out, splits a partly filled f shell, and may change the gap and this spectrum markedly.", "The onsets share the error of HSE06's gap. We have no test on such magnets, and in our tests on four magnetic dioxides of actinides HSE06 missed the measured gap by 0.3 eV on average.", "The remaining notes are on the crystal's structure and ground state.", "The ground state's moments on uranium are the spins alone, without the orbital moments that spin–orbit coupling brings. The real moments on uranium, and their order, may be quite different, or they may vanish.", "In our tests on UO₂, CeO₂ and CeF₃, the gap in r²SCAN+U was about 1 to 3 eV too narrow (against the measured gaps in Chen and Kaltsoyannis, J. Phys. Chem. C 126, 11426, 2022; Lukens et al., Chemical Science, 2023; and Itoh et al., Journal of Luminescence, 2009).", "With spin–orbit coupling a gap in r²SCAN+U is usually too narrow, so it needn't be nearer the real one than the gap without.", "r²SCAN+U can choose the wrong magnetic order, or give one to a crystal that really has none."], "caution": "The crystal's structure or ground state is in some doubt; see the notes after the results.", "values": {"refractive_index_at_long_wavelengths": 1.71, "electronic_permittivity": 2.93, "refractive_index_at_589_nm": 1.75, "refractive_index_at_589_nm_by_polarisation": {"across c": 1.75, "along c": 1.74}, "birefringence_at_long_wavelengths": 0.007, "birefringence_at_589_nm": 0.009, "abbe_number": 26, "onset_of_direct_absorption_at_1_per_μm_eV": 4.0, "onset_above_band_gap_eV": 0.84, "onset_of_direct_absorption_at_10_per_μm_eV": 4.13, "direct_absorption_at_589_nm_per_μm": 0, "efficiency_of_an_ideal_solar_cell_0.5_μm_thick_by_direct_absorption_percent": 0.4}, "structure": {"cell": {"a": 7.438, "c": 14.072}, "sites": [["K", "2b", 0, 0, 0], ["Na", "2c", "1/3", "2/3", 0.25], ["U", "2d", "2/3", "1/3", 0.25], ["Br", "12i", 0.0176, 0.3726, 0.6341]], "relaxed_in": "r²SCAN+U (U = 1 eV on uranium)", "starting_structure": "a calculated one from the Alexandria database"}, "ground_state": {"method": "r²SCAN+U", "program": "dft", "energy_above_hull_meV_per_atom": 7, "magnetic_order": "ferromagnetic", "kind_of_order_is_decided_in_this_method": false}, "notes_on_the_results": {"notes": ["Every transition is moved up by 1.36 eV, which makes the least direct gap 3.18 eV, as in HSE06. That is also its band gap, to within 0.02 eV.", "The transition across r²SCAN+U's least direct gap, at M, is forbidden or nearly so: its Kane energy 2|p|²/m is under 0.01 eV. The first transition at that point whose mean Kane energy is 1 eV or more lies 2.49 eV higher.", "Direct absorption that is under 1 per μm, but can still matter in a thick piece, begins at the least direct gap of 3.18 eV.", "The polarisations' onsets lie close together: their spread, from where one reaches 1 per μm to where all do, is 0.01 eV.", "Up to 10 eV, the mean ε₂, smoothed by 0.1 eV, has peaks of 0.55 at 4.1 eV, 0.86 at 4.7 eV, 1.9 at 5.7 eV and 4.3 at 7.4 eV.", "Sunlight (AM1.5G) offers 1.2 mA/cm² above the band gap of 3.16 eV, of which a film 500 nm thick on a mirror, with no reflection at its front, absorbs 0.2. With only the radiative loss of a perfect absorber with that gap, a film's efficiency would be 0.4%.", "The remaining notes are on the crystal's structure and ground state.", "The magnetic order is undecided, since the lowest states are too close to rank with confidence. The spins lie 7.4 Å or more apart and hardly couple, so they would be paramagnetic at all but the lowest temperatures."]}, "run_times": {"this_property": ["HSE06 single point with band energies (18 atoms, 12 k-points, bands at 4 k-points, spin-polarised): 15 min on 16 vCPUs (Intel Xeon).", "HSE06 single point with band energies (18 atoms, 12 k-points, bands at 4 k-points, spin-polarised): 4.0 min on 32 vCPUs (Intel Xeon).", "PBEsol+U single point, 2 runs (18 atoms, 4 k-points, spin-polarised): 15 to 37 s each on 4 vCPUs (Intel Xeon).", "PBEsol+U search for the lowest filling of the orbitals (18 atoms, 4 k-points, spin-polarised, light settings): 53 s on 4 vCPUs (Intel Xeon).", "r²SCAN+U single point with independent-particle optics, 2 runs (18 atoms, 75 k-points, spin-polarised): 78 s (1 k-point for the optics, 62 empty bands) and 14 min (138 empty bands, k·p interpolation between the k-points) on 16 vCPUs (Intel Xeon).", "Together these used 10 vCPU-hours."]}}